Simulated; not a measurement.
{"formula": "MnFeAs", "space_group": "P-62m", "property": "Bader charges", "method": {"name": "r²SCAN, with Bader's analysis of the density", "program": "our DFT code", "known_error": "In our tests on over 100 crystals, our DFT code's and VASP's mean charges of an element differed by 0.01 e in the median, and by about 0.3 e at most, in perchlorates, where our DFT code's match a calculation with all the electrons."}, "notes": ["Sites are numbered by element in the order of the structure's list, and are given only where an element's atoms differ by 0.05 e or more.", "A Bader charge is not an oxidation state: in a salt it's usually smaller, and in an alloy it also counts how the atoms share the space.", "Our own script averages the atoms' charges, and gives any maximum of the density on a bond between two like atoms of a non-metal or metalloid to those atoms.", "Electrons between the atoms, as in an electride, count as an atom's unless the density has a maximum there.", "The remaining notes are on the crystal's structure and ground state.", "A real form can lie above another if it is made at high pressure or temperature. DFT can also misrank two forms, as r²SCAN puts rutile above anatase, and hcp Co above bcc.", "r²SCAN puts the magnetic metals Cr, Fe and Co too low in energy beside many of their compounds, so one that has been made can seem unstable, most of all where that element is among its competing phases.", "r²SCAN can give a metal moments that are too large, or that the real one lacks, and can choose the wrong order.", "r²SCAN's large moments on Mn made several metals' volumes over 5% too large in our tests."], "caution": "The crystal's structure or ground state is in some doubt; see the notes after the results.", "structure": {"cell": {"a": 6.273, "c": 3.738}, "sites": [["Mn", "3f", 0.4062, 0, 0], ["Fe", "3g", 0.7568, 0, 0.5], ["As", "1a", 0, 0, 0], ["As", "2d", "1/3", "2/3", 0.5]], "relaxed_in": "r²SCAN", "starting_structure": "a measured one from the Crystallography Open Database"}, "values": {"mean_charges_e": {"Mn": 0.82, "Fe": 0.27, "As": -1.09}, "charges_of_unlike_sites_e": {"As1": -1.05, "As2": -1.11}, "mean_basin_volumes_Å3": {"Mn": 11.7, "Fe": 11.9, "As": 18.9}}, "ground_state": {"method": "r²SCAN", "program": "our DFT code", "energy_above_hull_meV_per_atom": 91, "magnetic_order": "antiferromagnetic"}, "notes_on_the_results": {"notes": ["The remaining notes are on the crystal's structure and ground state.", "Its volume ends 6% larger than in the measured structure from which it began, which is beyond the usual error.", "Another structure of this formula, one from the Materials Project in space group P4/nmm, lies 84 meV per atom below the crystal.", "A non-collinear magnetic order, of which none was calculated, is likely to be lower.", "In its magnetic order, a distortion strains the crystal by up to 1.0% and shifts atoms by up to 0.10 Å, which is averaged out in the structure that is given."]}, "run_times": {"this_property": ["Our DFT code, r²SCAN single point with Bader charges (18 atoms, 480 k-points, spin-polarised): 2.9 min on 16 vCPUs (AMD EPYC)."]}}